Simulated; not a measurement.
{"formula": "Zr3Ru3SiP2", "space_group": "P-62m", "property": "relaxed structure and formation energy", "method": {"name": "r²SCAN", "program": "dft", "known_error": "On compounds other than oxides and halides in our tests, it missed measured formation enthalpies by 0.06 eV per atom and volumes by 1.6% on average. Its competing phases and elements may have used any of our builds. Put on one zero, their energies agreed within 0.13 meV per atom in nine of ten, but about one magnetic run in fifty ended in another state."}, "notes": ["A learned potential took the relaxation's first steps, and DFT finished it. No distortion of lower symmetry was looked for, except any that an order of spins or orbitals brings, so the crystal may be unstable against one.", "The hull is built from a list of measured and predicted phases of these elements, in the same method. Most of those were relaxed by a learned potential and then loosely by DFT, which in a few left the potential's cell as it was.", "In our tests the cohesive energies of 22 transition metals missed by 0.4 eV per atom on average, and a compound carries its elements' errors in proportion.", "The states at the Fermi level are averaged over about 0.1 eV.", "Our list of phases has no other structure of this formula, so none was compared."], "structure": {"cell": {"a": 6.481, "c": 3.813}, "sites": [["Zr", "3f", 0.4244, 0, 0], ["Ru", "3g", 0.7538, 0, 0.5], ["Si", "1a", 0, 0, 0], ["P", "2d", "1/3", "2/3", 0.5]], "relaxed_in": "r²SCAN", "before_relaxation": {"source": "a calculated one, made by putting other elements into a structure from the Materials Project or the Crystallography Open Database and relaxing it with the learned potential PET-OMat", "space_group": "P-62m", "cell": {"a": 6.495, "c": 3.823}, "sites": [["Zr", "3f", 0.4254, 0, 0], ["Ru", "3g", 0.7537, 0, 0.5], ["Si", "1a", 0, 0, 0], ["P", "2d", "1/3", "2/3", 0.5]]}}, "values": {"formation_energy_eV_per_atom": -1.187, "energy_above_hull_meV_per_atom": 0, "cohesive_energy_eV_per_atom": 6.45, "band_gap_eV": 0.0, "states_at_fermi_level_per_eV_per_atom": 0.47, "unenhanced_sommerfeld_coefficient_mJ_per_K2_per_mol_of_atoms": 1.12, "density_g_per_cm3": 7.99, "volume_Å3_per_atom": 15.41, "magnetic_order": "none", "dimensions_of_bonding": 3, "is_polar": false, "nearest_neighbours_Å": {"Ru–P": 2.49, "Ru–Si": 2.49, "Zr–P": 2.72}, "neighbours": {"Zr": "4 P at 2.72 Å, 1 Si at 2.75 Å, 6 Ru (2 at 2.86 and 4 at 3.06 Å) and 4 Zr at 3.35 Å", "Ru": "2 Si at 2.49 Å, 2 P at 2.49 Å, 2 Ru at 2.76 Å and 6 Zr (2 at 2.86 and 4 at 3.06 Å)", "Si": "6 Ru at 2.49 Å and 3 Zr at 2.75 Å", "P": "3 Ru at 2.49 Å and 6 Zr at 2.72 Å [PRu₃Zr₆ tricapped trigonal prism]"}, "shortest_distances_of_other_pairs_Å": {"Si–Si": 3.81}, "lowest_mixture_of_other_formulas": [{"formula": "ZrRuP", "space_group": "Pnma", "share_of_atoms": 0.667, "formation_energy_eV_per_atom": -1.219, "structure_is_from": "the Materials Project"}, {"formula": "ZrRuSi", "space_group": "Ima2", "share_of_atoms": 0.333, "formation_energy_eV_per_atom": -0.999, "structure_is_by_analogy": true}], "energy_above_that_mixture_meV_per_atom": -41}, "notes_on_the_results": {"notes": ["Through its 4 P, Zr shares edges with 6 Zr, and corners with 8 Zr (Zr–P–Zr 138°). That count leaves out Ru and Si.", "The formation energy is relative to ω-Zr (lower in r²SCAN than its usual form), hcp Ru, diamond Si and black P (measured enthalpies usually start from red P or else from white P, which lies higher).", "The ZrRuSi in the mixture lies 10 meV per atom below a measured form, which is in space group P-62m (COD 1527597).", "The relaxed crystal is itself among the listed phases, one from our own calculations.", "No lower state came from starting with parallel or opposed spins."]}, "run_times": {"relaxation_and_ground_state": ["The learned potential PET-MAD, first guess at the structure, which DFT may not use (9 atoms): 10 s on 4 vCPUs (AMD EPYC).", "r²SCAN single point, 9 runs: from 11 s (9 atoms, 324 k-points, light settings) to 39 s (18 atoms, 180 k-points, spin-polarised, light settings) on 4 vCPUs (AMD EPYC), summing to 3.2 min.", "r²SCAN single point, 3 runs (18 atoms, spin-polarised, light settings): from 20 s (180 k-points) to 31 s (162 k-points) on 16 vCPUs (AMD EPYC), summing to 74 s.", "r²SCAN relaxation (9 atoms, 360 k-points, 6 steps): 23 s on 4 vCPUs (AMD EPYC).", "r²SCAN single point with band energies (9 atoms, 360 k-points, bands at 144 k-points): 26 s on 4 vCPUs (AMD EPYC).", "Together these used 37 vCPU-minutes."]}}